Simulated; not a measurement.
{"formula": "Ba5Mg4Zn", "space_group": "P4/mmm", "property": "electric field gradients and quadrupole couplings", "method": {"name": "r²SCAN", "program": "dft", "known_error": "In our tests on 74 crystals, 83 quadrupole couplings of various elements lay typically 10% from the measured ones, and within 25% four times in five, though small ones can be far off."}, "notes": ["The gradients are for atoms at rest. Vzz is the tensor's principal value of largest size. A coupling is the size of eQVzz/h, for the isotope's tabulated quadrupole moment Q (Stone, IAEA, INDC(NDS)-0833, 2021). A site's number counts its element's sites in the structure's order."], "caution": "Some of these results are doubtful; see the notes after them.", "values": {"sites": {"Ba1": {"Vzz_1e21_V_per_m2": -2.3, "asymmetry": 0.0, "isotope": "137Ba", "quadrupole_coupling_size_MHz": 13.1, "highest_NQR_line_MHz": 6.56}, "Ba2": {"Vzz_1e21_V_per_m2": -2.22, "asymmetry": 0.0, "isotope": "137Ba", "quadrupole_coupling_size_MHz": 12.7, "highest_NQR_line_MHz": 6.33}, "Ba3": {"Vzz_1e21_V_per_m2": 1.53, "asymmetry": 0.0, "isotope": "137Ba", "quadrupole_coupling_size_MHz": 8.72, "highest_NQR_line_MHz": 4.36}, "Mg1": {"Vzz_1e21_V_per_m2": 0.03}, "Mg2": {"Vzz_1e21_V_per_m2": 0.0}, "Zn": {"Vzz_1e21_V_per_m2": -0.04, "asymmetry": 0.0, "Vzz_axis": "along c", "isotope": "67Zn", "quadrupole_coupling_size_MHz": 0.12, "highest_NQR_line_MHz": 0.036}}}, "structure": {"cell": {"a": 4.272, "c": 22.028}, "sites": [["Ba", "1a", 0, 0, 0], ["Ba", "2g", 0, 0, 0.2048], ["Ba", "2g", 0, 0, 0.4118], ["Mg", "2h", 0.5, 0.5, 0.1028], ["Mg", "2h", 0.5, 0.5, 0.3068], ["Zn", "1d", 0.5, 0.5, 0.5]], "relaxed_in": "r²SCAN", "starting_structure": "a calculated one from the Alexandria database"}, "ground_state": {"method": "r²SCAN", "program": "dft", "energy_above_hull_meV_per_atom": 33, "magnetic_order": "none"}, "notes_on_the_results": {"notes": ["At Mg2, Vzz is under 0.005 in size, and is counted as zero.", "At Ba1, Ba2, Ba3 and Mg1, a coarser mesh of k-points may change the gradient by up to a quarter, or by 0.04 × 10²¹ V/m² where it is small.", "At Mg1 the asymmetry comes out as 0.00, and 25Mg's coupling and highest NQR line as 0.161 and 0.048 MHz. Only Vzz is given as a value, and it shows only that the gradient is near zero, since in a metal so small a one may be mostly the k-mesh's noise."]}, "run_times": {"this_property": ["r²SCAN single point with electric field gradients, 2 runs (10 atoms): 12 s (484 k-points) and 19 s (1,024 k-points) on 16 vCPUs (AMD EPYC)."]}}